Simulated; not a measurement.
{"formula": "CoIn3", "space_group": "P4_2/mnm", "property": "vacancy", "of": {"defect": "Co vacancy", "charge": 0}, "method": {"name": "r²SCAN supercell, relaxed in a fixed cell", "program": "dft", "known_error": "In 25 pure metals the vacancy's energy was 0.3 eV from the measured one on average and up to 1.1 eV off; no alloy or metallic compound was checked, and of magnetic compounds only two oxides, whose O vacancies were 0.3 and 0.9 eV too high."}, "caution": "The crystal's structure or ground state is in some doubt; see the notes after the results.", "structure": {"cell": {"a": 6.809, "c": 7.073}, "sites": [["Co", "4f", 0.1528, 0.1528, 0], ["In", "4c", 0, 0.5, 0], ["In", "8j", 0.3459, 0.3459, 0.258]], "relaxed_in": "r²SCAN", "starting_structure": "a measured one from the Crystallography Open Database"}, "values": {"formation_energy_with_its_atom_put_in_its_element_eV": null, "element_as": null, "change_of_net_moment_muB": null}, "ground_state": {"method": "r²SCAN", "program": "dft", "energy_above_hull_meV_per_atom": 0, "magnetic_order": "none"}, "notes_on_the_results": {"notes": ["Its energy isn't settled. It changes the moments of atoms over 5.0 Å away by up to 0.3 μB, so either its own holes or electrons have settled far from it, or the whole supercell has turned magnetic. In a supercell of 48 atoms that repeats every 9.6 Å, the calculation gave 0.34 eV for the vacancy, against ferromagnetic fcc Co (space group Fm-3m, lower in r²SCAN than its usual form). The cell's net moment changed by 0.05 μB. A lone vacancy's energy in this crystal may be very different, so nothing here counts as a value. A learned potential (PET-OMat) gave DFT its first guess.", "The remaining notes are on the crystal's structure and ground state.", "Learned potentials relaxed some other structures of this formula and put them higher, and DFT didn't calculate them, so one may still be lower."]}, "run_times": {"this_property": ["The learned potential PET-OMat, relaxations of a supercell with a vacancy (47 atoms, 1 defect position): 29 s on 16 vCPUs (AMD EPYC).", "r²SCAN relaxation in a fixed cell, 3 runs (18 k-points): from 6.0 min (48 atoms, 4 steps) to 18 min (47 atoms, spin-polarised, 4 steps) on 16 vCPUs, summing to 34 min.", "r²SCAN single point, with its SCF unconverged (47 atoms, 18 k-points, spin-polarised): 21 min on 16 vCPUs (Intel Xeon).", "r²SCAN single point, 2 runs (47 atoms, 18 k-points, spin-polarised): 11 to 34 min each on 32 vCPUs.", "r²SCAN single point (16 atoms, 54 k-points): 17 s on 4 vCPUs (AMD EPYC).", "r²SCAN single point, 4 runs: from 48 s (16 atoms, 432 k-points) to 2.1 h (47 atoms, 144 k-points, spin-polarised) on 16 vCPUs, summing to 3.8 h.", "Together these used 100 vCPU-hours.", "Its runs, timed or not, include those on the perfect crystal, but not any shared ones behind its element's energy."]}}